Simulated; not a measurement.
{"formula": "In2SnTeO8", "space_group": "Cmmm", "property": "electronic permittivity and Born charges", "method": {"name": "HSE06 perturbation theory, with the ions held, on the structure from r²SCAN", "program": "dft", "known_error": "In our tests of HSE06 on 19 crystals without moments, the electronic permittivity was typically 2% from the measured one, and at worst 35% too low."}, "notes": ["The indices and the reflectance, at normal incidence, hold well below the gap and above the vibrations, and the polarisability is by Clausius and Mossotti's relation. A single permittivity is a mean over directions, and the single index and the reflectance follow from the mean electronic permittivity. The principal indices are listed lowest first, and the birefringence is their spread.", "Tensors have x along a and y in the plane of a and b, and a Born tensor is that of the atom at its site's listed position, with a row for each direction of the field. An element's sites are numbered in the structure's order.", "The structure's stability wasn't tested in HSE06.", "The values leave out spin–orbit coupling.", "The remaining notes are on the crystal's structure and ground state.", "The gap of an oxide of Zn, Cd, In or tetravalent Sn in r²SCAN is often half the real one."], "caution": "Some of these results are doubtful; see the notes after them.", "structure": {"cell": {"a": 6.654, "b": 6.955, "c": 6.425}, "sites": [["In", "4k", 0, 0, 0.2501], ["Sn", "2b", 0.5, 0, 0], ["Te", "2c", 0.5, 0, 0.5], ["O", "4g", 0.2028, 0, 0], ["O", "4h", 0.2121, 0, 0.5], ["O", "8n", 0, 0.3172, 0.2696]], "relaxed_in": "r²SCAN", "starting_structure": "a calculated one from the Alexandria database"}, "values": {"electronic_permittivity": 3.93, "refractive_index": 1.98, "principal_refractive_indices": [1.899, 1.996, 2.047], "birefringence": 0.147, "reflectance_below_the_gap": 0.108, "electronic_polarisability_Å3_per_formula_unit": 17.5, "electronic_permittivity_tensor": [[3.98, 0, 0], [0, 3.61, 0], [0, 0, 4.19]], "born_charges_e": [{"site": "In", "mean": 3.61, "tensor": [[3.57, 0, 0], [0, 3.76, 0], [0, 0, 3.51]]}, {"site": "Sn", "mean": 4.2, "tensor": [[4.3, 0, 0], [0, 2.99, 0], [0, 0, 5.33]]}, {"site": "Te", "mean": 5.2, "tensor": [[5.65, 0, 0], [0, 4.2, 0], [0, 0, 5.75]]}, {"site": "O1", "mean": -2.07, "tensor": [[-2.78, 0, 0], [0, -1.28, 0], [0, 0, -2.16]]}, {"site": "O2", "mean": -2.1, "tensor": [[-3.14, 0, 0], [0, -1.23, 0], [0, 0, -1.91]]}, {"site": "O3", "mean": -2.07, "tensor": [[-1.31, 0, 0], [0, -2.42, -0.23], [0, -0.19, -2.49]]}]}, "ground_state": {"method": "r²SCAN", "program": "dft", "energy_above_hull_meV_per_atom": 49, "magnetic_order": "none"}, "notes_on_the_results": {"notes": ["Where the gap without exact exchange is narrow or closed, as it is here, HSE06's electronic permittivity can be far off."]}, "run_times": {"this_property": ["HSE06 single point (12 atoms, 72 k-points): 33 s on 16 vCPUs (Intel Xeon).", "HSE06 DFPT permittivity and Born charges with their ground state (12 atoms, 72 k-points, further k-points of its own for the field's response): 3.0 min on 16 vCPUs (Intel Xeon).", "Together these used 56 vCPU-minutes."]}}